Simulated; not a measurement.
{"formula": "LaP", "space_group": "Fm-3m", "property": "relaxed structure and ground state", "method": {"name": "rev-vdW-DF2", "program": "VASP 6.6.1", "in_general": "The crystal is relaxed with density functional theory in VASP, a plane-wave PAW code, using rev-vdW-DF2, a nonlocal van der Waals functional, with spin. DFT starts from a learned potential's guess (PET-MAD or PET-OMat) where that lies near the starting structure, and from the starting structure too where the guess goes far. A few collinear magnetic orders are tried wherever a moment survives, and the relaxation keeps the starting symmetry unless such an order lowers it. All this is at 0 K, for perfectly ordered crystals, without zero-point energy, spin–orbit coupling or a Hubbard U. VASP gives the energies, forces and stresses, and our own optimiser moves the atoms and the cell, with the stress corrected for the finite cutoff."}, "values": {"volume_Å3_per_atom": 27.29, "density_g_per_cm3": 5.17, "formation_energy_eV_per_atom": -1.62, "band_gap_eV": 0.0, "magnetic_order": "none"}, "structure": {"cell": {"a": 6.021}, "sites": [["La", "4a", 0, 0, 0], ["P", "4b", 0.5, 0.5, 0.5]], "relaxed_in": "rev-vdW-DF2", "starting_structure": "a measured one from the Crystallography Open Database", "before_relaxation": {"space_group": "Fm-3m", "cell": {"a": 6.025}, "sites": [["La", "4a", 0, 0, 0], ["P", "4b", 0.5, 0.5, 0.5]]}}, "measured": ["Measured at an unlisted temperature: a = 6.025 Å (Meng and Ren, Journal of Solid State Chemistry 95, 346, 1991; COD 1538844). The relaxed volume is 0.2% smaller."], "notes_on_the_results": {"notes": ["Relaxed LaP: space group Fm-3m, 2 atoms in the primitive cell, 27.29 Å³ per atom, 5.17 g/cm³", "Neighbours: La has 6 P at 3.01 Å [LaP₆ octahedron]. P has 6 La at 3.01 Å.", "Formation energy: −1.620 eV per atom, from double hcp La (space group P6_3/mmc) and black P (space group Cmce; measured enthalpies usually start from red P or else from white P, which lies higher).", "Magnetism: no moments. No lower state came from starting with parallel spins.", "Band gap (rev-vdW-DF2): none, as the valence and conduction bands overlap, by at least 0.17 eV. The density of states at the Fermi level, averaged over about 0.1 eV, is 0.06 per eV per atom."]}, "run_times": {"this_calculation": ["VASP, rev-vdW-DF2 single point, 3 runs (2 atoms, light settings): from 11 s (5×5×5 k-mesh, spin-polarised) to 18 s (9×9×9 k-mesh, spin-polarised) on 16 vCPUs, summing to 40 s.", "The learned potential PET-OMat, finite-difference Hessian to precondition DFT's relaxation, 2 runs (2 atoms): 5 s each on 4 vCPUs (AMD EPYC).", "VASP, rev-vdW-DF2 relaxation, 2 runs (2 atoms, 3 steps): 40 s (1,024 k-points) and 67 s (2,000 k-points) on 16 vCPUs (AMD EPYC).", "VASP, rev-vdW-DF2 single point with band energies (2 atoms, 9×9×9 k-mesh, bands at 322 k-points): 30 s on 16 vCPUs (AMD EPYC).", "Together these used 48 vCPU-minutes."]}}